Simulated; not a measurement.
{"formula": "YSc3C2Se2", "space_group": "P3m1", "property": "optical response and colour of a metal", "method": {"name": "r²SCAN", "program": "dft", "known_error": "In our tests on 21 metals, its reflectance near 633 nm missed the measured one by 4 percentage points in the median, but by 19 to 28 in copper, TiN and AuAl₂, and in an earlier test by 38 in VN."}, "notes": ["The spectrum is that of independent particles, without local fields or spin–orbit coupling. The free electrons' damping isn't calculated, but taken as 0.1 eV. The transitions between bands are smeared by 0.1 eV, and their lifetimes, which would smooth peaks and dips, are left out.", "A reflectance is a flat surface's at normal incidence, and the colour is that of its mirror reflection in daylight. They and ε are means over polarisations. The film is free-standing and has that mean ε, and the sunlight is AM1.5G. The sphere is far smaller than the wavelength, and a value for a range is a mean over photon energy. The dip is the lowest clear local minimum from 390 to 750 nm, and its place is only rough."], "caution": "Some of these results are doubtful; see the notes after them.", "structure": {"cell": {"a": 3.576, "c": 12.533}, "sites": [["Y", "1a", 0, 0, 0], ["Sc", "1a", 0, 0, 0.3099], ["Sc", "1b", "1/3", "2/3", 0.5009], ["Sc", "1b", "1/3", "2/3", 0.7957], ["C", "1c", "2/3", "1/3", 0.4058], ["C", "1c", "2/3", "1/3", 0.8923], ["Se", "1a", 0, 0, 0.6487], ["Se", "1b", "1/3", "2/3", 0.1636]], "relaxed_in": "r²SCAN", "starting_structure": "a calculated one from the Open Quantum Materials Database"}, "values": {"unscreened_plasma_energy_of_free_electrons_eV": null, "polarisation_of_plasmon_and_onset": "none, as they are those of the mean ε", "lowest_plasmon_eV": null, "interband_onset_eV": 0.77, "reflectance_percent": {"450 nm": 35, "550 nm": 41, "633 nm": 40, "650 nm": 40}, "permittivity_at_633_nm": {"ε1": 13, "ε2": 9.9}, "dip_in_reflectance": {"wavelength_nm": 410, "reflectance_percent": 28}, "interband_ε2": {"0.5 eV": 0.01, "0.75 eV": 0.65, "1 eV": 5.5, "1.25 eV": 5.2, "1.5 eV": 5.9, "2 eV": 9.8, "3 eV": 6.6, "5 eV": 9.3}, "colour_CIELAB": {"L*": 70, "a*": -5, "b*": 7, "C*": 8}, "sunlight_absorbed_by_an_opaque_piece_percent": 63, "daylight_through_a_10_nm_film_percent": 34, "width_of_hyperbolic_range_eV": 0.0, "absorption_of_a_small_sphere_in_water_um2_per_um3": {"400 to 700 nm": 13, "700 to 1350 nm": 2.2}, "mean_interband_ε2_from_800_to_2500_nm": 3.7}, "ground_state": {"method": "r²SCAN", "program": "dft", "energy_above_hull_meV_per_atom": 28, "magnetic_order": "none"}, "notes_on_the_results": {"notes": ["In this method it is a semimetal, whose few free carriers depend on how the Fermi level is smeared. Their plasma energy comes out about 0.6 eV (0.7 across c and 0.5 along c), which is too rough to count as a value, and the plasmon gets none either.", "Up to 8 eV, the mean ε₂ of the transitions between bands has local peaks of 14 at 2.4 eV and 11 at 5.2 eV. It first reaches 1 at 0.77 eV.", "Between 0.5 and 5 eV, a small sphere of it in water absorbs with its most prominent peak at 2.80 eV, where its cross-section for each volume is 21 μm² per μm³ and ε is 3.2 + 7.1i for the polarisation that absorbs most. By 5 eV that cross-section has risen further, to 34. The sphere's plasmon needs ε₁ near −3.5 and a small ε₂.", "From 7.06 eV to 7.50 eV, ε₁ is negative for one polarisation and positive for another, and that is the widest of several such stretches. But to count as hyperbolic it has to be larger in size than ε₂ in both, and no such range is 0.05 eV wide. Within that stretch it comes nearest at 7.20 eV, where ε is −0.90 + 5.6i across c and 0.45 + 6.1i along c.", "The remaining notes are on the crystal's structure and ground state.", "The ground state's bands, in r²SCAN, touch or overlap only slightly, and that functional can close a real gap."]}, "run_times": {"this_property": ["r²SCAN single point with independent-particle optics (8 atoms, 576 k-points, 105 bands, k·p interpolation between the k-points): 79 s on 4 vCPUs (AMD EPYC)."]}}